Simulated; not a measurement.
{"formula": "Ca3Pd3Cu2", "space_group": "Cmcm", "property": "optical response and colour of a metal", "method": {"name": "r²SCAN", "program": "dft", "known_error": "In our tests on 21 metals, its reflectance near 633 nm missed the measured one by 4 percentage points in the median, but by 19 to 28 in copper, TiN and AuAl₂, and in an earlier test by 38 in VN."}, "notes": ["The spectrum is that of independent particles, without local fields or spin–orbit coupling. The free electrons' damping isn't calculated, but taken as 0.1 eV. The transitions between bands are smeared by 0.1 eV, and their lifetimes, which would smooth peaks and dips, are left out.", "A reflectance is a flat surface's at normal incidence, and the colour is that of its mirror reflection in daylight. They and ε are means over polarisations. The film is free-standing and has that mean ε, and the sunlight is AM1.5G. The sphere is far smaller than the wavelength, and a value for a range is a mean over photon energy. The dip is the lowest clear local minimum from 390 to 750 nm, and its place is only rough.", "r²SCAN puts the filled d bands of Cu too high, so any transitions from them begin too low, in a true metal by some tenths of an eV.", "The lowest plasmon is taken as the first energy at which ε₁ rises through zero with an ε₂ under 2, or under 5 if that zero is sharp. The strongest peak of energy loss can lie far higher."], "values": {"unscreened_plasma_energy_of_free_electrons_eV": 3.6, "least_unscreened_plasma_energy_over_polarisations_eV": 3.2, "polarisation_of_plasmon_and_onset": "along c", "lowest_plasmon_eV": 7.87, "interband_onset_eV": null, "reflectance_percent": {"450 nm": 42, "550 nm": 50, "633 nm": 54, "650 nm": 55}, "permittivity_at_633_nm": {"ε1": -4.1, "ε2": 12}, "dip_in_reflectance": {"wavelength_nm": 400, "reflectance_percent": 39}, "interband_ε2": {"0.5 eV": 65, "0.75 eV": 39, "1 eV": 22, "1.25 eV": 20, "1.5 eV": 16, "2 eV": 11, "3 eV": 8.1, "5 eV": 4.4}, "plasmonic_quality_−ε1/ε2_at_633_nm": 0.35, "colour_CIELAB": {"L*": 76, "a*": 1, "b*": 8, "C*": 8}, "sunlight_absorbed_by_an_opaque_piece_percent": 42, "daylight_through_a_10_nm_film_percent": 39, "width_of_hyperbolic_range_eV": 0.0, "absorption_of_a_small_sphere_in_water_um2_per_um3": {"400 to 700 nm": 26, "700 to 1350 nm": 7.6}, "mean_interband_ε2_from_800_to_2500_nm": 29}, "structure": {"cell": {"a": 4.298, "b": 10.495, "c": 14.348}, "sites": [["Ca", "4c", 0, 0.1336, 0.25], ["Ca", "8f", 0, 0.4146, 0.1047], ["Pd", "4c", 0, 0.84, 0.25], ["Pd", "8f", 0, 0.1188, 0.0406], ["Cu", "8f", 0, 0.2856, 0.5981]], "relaxed_in": "r²SCAN", "starting_structure": "a calculated one from the Alexandria database"}, "ground_state": {"method": "r²SCAN", "program": "dft", "energy_above_hull_meV_per_atom": 74, "magnetic_order": "none"}, "notes_on_the_results": {"notes": ["The free electrons' plasma energy is 3.60 eV (3.2 along a, 3.6 along b and 4.0 along c). The plasmon is given for light polarised along c, where the crystal conducts best. That polarisation's ε₁ first rises through zero at 2.99 eV, but with an ε₂ of 7.5 that is too damped to count as a plasmon. The lowest zero that is sharp, or has little loss, is the plasmon at 7.87 eV. By axis, the lowest plasmons are: 7.52 eV along a, 7.82 eV (a zero at 2.97 eV is too damped) along b and 7.87 eV (a zero at 2.99 eV is too damped) along c.", "For light polarised along c, the ε₂ of the transitions between bands is already over 1 at 0.3 eV, the lowest energy that is looked at, so no onset is given. A clear window, in which it stays under 1 just above the plasmon, is looked for only where the plasmon lies under 5 eV.", "At 633 nm, depending on the polarisation, it reflects 50% along a, 54% along b and 56% along c, a contrast of 6 points.", "The absorption of a small sphere of it in water has no strong, clear peak between 0.5 and 5 eV, but rises to 109 μm² per μm³ by 5 eV. The sphere's plasmon needs ε₁ near −3.5 and a small ε₂.", "From 2.97 eV to 3.36 eV, ε₁ is negative for one polarisation and positive for another, and that is the widest of several such stretches. But to count as hyperbolic it has to be larger in size than ε₂ in both, and no such range is 0.05 eV wide. Within that stretch it comes nearest at 3.08 eV, where ε is −0.46 + 8.9i along a, 0.30 + 8.2i along b and 0.42 + 7.8i along c."]}, "run_times": {"this_property": ["r²SCAN single point with independent-particle optics (16 atoms, 240 k-points, 120-point k-mesh for the optics, 277 bands, k·p interpolation between the k-points): 2.4 min on 16 vCPUs (Intel Xeon)."]}}